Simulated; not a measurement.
{"guest": "As", "face": "C49-TiSi₂(021)", "about": "As in place of Ti, from the face inwards. That bears on whether it gathers at the face of a growing film of TiSi2, or is buried in it. The face was cut from the crystal with a = 3.54, b = 13.59, c = 3.57 Å, with Si outermost. By rev-vdW-DF2's static energies this ending would take up more Si even at the film's Si-poor limit, so the real face would probably be partly covered.", "method": "Plane-wave PAW DFT in VASP 6.6.1, with its usual datasets at 450 eV. rev-vdW-DF2 made the structures, from the proposals of the learned potential PET-MAD. RPBE, BEEF-vdW and r²SCAN+rVV10 are single points on those, with all lengths scaled to each one's own lattice. The face is an ideal one, in a small cell with no other defect, and energies are electronic unless they say otherwise. The slab is Ti24Si48, 11.8 Å thick with its lowest 24 atoms held, in a cell of 0.81 nm² by 25.3 Å. Its k-mesh is 2×2 shifted for structures and 4×4 shifted for energies, which are extrapolated from a Gaussian smearing of 0.2 eV, and have a dipole correction. The slab's runs have no spin, and each state was tested for a magnet from one start in rev-vdW-DF2. Against rev-vdW-DF2's, lengths are +0.8% in RPBE, -0.1% in BEEF-vdW, -0.4% in r²SCAN+rVV10. The guest is counted from AsH3 less 3/2 H2, in the gas, and the atom that it replaces from solid Ti, which needn't be in equilibrium with this compound.", "search": "One Ti atom was replaced in each of 4 of its planes. At each site, PET-MAD relaxed 32 starts up to 1.5 Å off the site, and DFT the lowest one or two that stayed within 2.4 Å of it and left the other atoms on theirs. Any structure in which whole planes of the film had slid was set aside, even if lower, since these values are for the unfaulted film. The guest may be lower between the atoms, on top of the face, or where a neighbour has filled the site, none of which is sought here, and nor is any barrier.", "known_errors": ["Our check against measurements, mostly quoted ones, had only lone atoms in pure metals, with no halogen and only two on a lattice site. It added the interstitials' zero-point energies. For the deepest H's energy against the enthalpy of solution in the bulk, in 14 cases (H), rev-vdW-DF2 was off by a mean 0.11 eV (24% of their mean size), and by 21% in the changes between them, which met our mark. The first figure is 42% in RPBE, 52% in BEEF-vdW and 23% in r²SCAN+rVV10. For the face's state against the deepest, beside the enthalpy of segregation, in 15 cases (C, S, Si and H), rev-vdW-DF2 was off by a mean 0.29 eV (23% of their mean size), and by 56% in the changes between them, which missed our mark. The first figure is 25% in RPBE, 25% in BEEF-vdW and 30% in r²SCAN+rVV10. Those on a lattice site were off by 0.70 eV (50%) and 0.75 eV (79%), against measurements that we had marked beforehand as weak.", "In random samples, the differences between a case's states and tops moved by a mean 0.01 eV (1% of their mean size) and at most 0.10 eV, in 174 cases, with two more k-points each way in rev-vdW-DF2. Lone atoms' formation energies then moved by a mean 0.01 eV (1% of their mean size) and at most 0.14 eV, in 171 cases. The Bader charges' grid wasn't tested.", "Our DFT code, a second code with its own datasets, differed on the energies between states and tops by a mean 0.02 eV (1% of their mean size) and at most 0.14 eV, in 122 cases, and in r²SCAN+rVV10 by a mean 0.02 eV (1% of their mean size) and at most 0.15 eV, in 122 cases. It didn't repeat the formation energies.", "On lattice sites, a larger slab moved those differences in rev-vdW-DF2 by a mean 0.11 eV (13% of their mean size) and at most 0.53 eV, in 18 cases, and the formation energies by a mean 0.09 eV (5% of their mean size) and at most 0.59 eV, in 20 cases.", "Between the atoms, a larger slab moved those differences in rev-vdW-DF2 by a mean 0.08 eV (4% of their mean size) and at most 0.37 eV, in 9 cases, and the formation energies by a mean 0.05 eV (4% of their mean size) and at most 0.20 eV, in 9 cases.", "With three times the starts, on the same potential, 1 of 119 states and 1 of 15 tops were new or over 0.05 eV lower."], "sites": [{"site_under_the_outermost_atoms_Å": 1.0, "the_guest_lies": "beside or over the vacancy, rather than in it", "formation_energy_eV": {"rev-vdW-DF2": 1.69, "RPBE": 2.02, "BEEF-vdW": 1.77, "r²SCAN+rVV10": 2.06, "range": "0.37 eV, 20% of their mean size", "signs": "agree"}, "energy_over_that_at_4.5_Å_eV": {"rev-vdW-DF2": -1.86, "RPBE": -1.93, "BEEF-vdW": -2.08, "r²SCAN+rVV10": -2.11, "range": "0.25 eV, 13% of their mean size", "signs": "agree"}, "in_rev-vdW-DF2": {"move_off_the_site_Å": 1.95, "height_over_the_clean_face's_outermost_atoms_Å": 0.89, "nearest_neighbours_Å": {"Si": [2.49, 2.49, 2.53]}, "bader_charge_e": -0.36, "largest_move_of_a_film_atom_Å": 0.27, "it_and_its_neighbours_Å": "As 0.00 0.00 0.89; Si 2.30 0.30 -0.01; Si 0.53 -2.26 0.00; Si -1.76 1.21 -0.45"}}, {"site_under_the_outermost_atoms_Å": 1.3, "the_guest_lies": "beside or over the vacancy, rather than in it", "formation_energy_eV": {"rev-vdW-DF2": 1.57, "RPBE": 1.95, "BEEF-vdW": 1.74, "r²SCAN+rVV10": 1.97, "range": "0.40 eV, 22% of their mean size", "signs": "agree"}, "energy_over_that_at_4.5_Å_eV": {"rev-vdW-DF2": -1.98, "RPBE": -2.0, "BEEF-vdW": -2.11, "r²SCAN+rVV10": -2.19, "range": "0.21 eV, 10% of their mean size", "signs": "agree"}, "in_rev-vdW-DF2": {"move_off_the_site_Å": 1.93, "height_over_the_clean_face's_outermost_atoms_Å": 0.6, "nearest_neighbours_Å": {"Si": [2.41, 2.41]}, "bader_charge_e": -0.41, "largest_move_of_a_film_atom_Å": 0.24, "it_and_its_neighbours_Å": "As 0.00 0.00 0.60; Si 0.07 2.35 0.09; Si -2.18 -0.90 0.09"}}, {"site_under_the_outermost_atoms_Å": 4.2, "the_guest_lies": "in the site", "formation_energy_eV": {"rev-vdW-DF2": 3.77, "RPBE": 4.15, "BEEF-vdW": 4.02, "r²SCAN+rVV10": 4.43, "range": "0.66 eV, 16% of their mean size", "signs": "agree"}, "energy_over_that_at_4.5_Å_eV": {"rev-vdW-DF2": 0.22, "RPBE": 0.2, "BEEF-vdW": 0.17, "r²SCAN+rVV10": 0.27, "range": "0.10 eV, 47% of their mean size", "signs": "agree"}, "in_rev-vdW-DF2": {"move_off_the_site_Å": 0.68, "height_over_the_clean_face's_outermost_atoms_Å": -3.69, "nearest_neighbours_Å": {"Si": [2.4, 2.43, 2.43, 2.68, 2.68], "Ti": [2.82]}, "bader_charge_e": -0.49, "largest_move_of_a_film_atom_Å": 0.27, "it_and_its_neighbours_Å": "As 0.00 0.00 -3.69; Si -1.96 1.35 -3.42; Si 1.38 1.33 -2.19; Si -0.76 -1.76 -2.19; Si -0.07 2.27 -5.11; Si -2.15 -0.74 -5.11; Ti -0.92 0.64 -1.10"}}, {"site_under_the_outermost_atoms_Å": 4.5, "the_guest_lies": "beside or over the vacancy, rather than in it", "formation_energy_eV": {"rev-vdW-DF2": 3.55, "RPBE": 3.95, "BEEF-vdW": 3.85, "r²SCAN+rVV10": 4.16, "range": "0.61 eV, 16% of their mean size", "signs": "agree"}, "in_rev-vdW-DF2": {"move_off_the_site_Å": 0.84, "height_over_the_clean_face's_outermost_atoms_Å": -3.65, "nearest_neighbours_Å": {"Si": [2.48, 2.48, 2.51, 2.51, 2.55, 2.77]}, "bader_charge_e": -0.51, "largest_move_of_a_film_atom_Å": 0.64, "it_and_its_neighbours_Å": "As 0.00 0.00 -3.65; Si 0.26 -2.46 -3.42; Si 2.39 0.63 -3.42; Si -2.39 -0.56 -3.15; Si -0.32 2.44 -3.16; Si 0.54 -0.37 -1.19; Si 1.92 -1.33 -5.13"}}], "doubts": ["Some of these results are doubtful; see the notes after them."], "notes_on_the_results": {"doubts": ["The state at 1.3 Å isn't the lowest that was found. A structure with the guest over 2.4 Å from the site lies 0.34 eV lower, in rev-vdW-DF2 on the structures' mesh, and such structures weren't sought for themselves.", "The state at 4.5 Å isn't the lowest that was found. A structure with one of the film's atoms moved by over 1.5 Å lies 0.76 eV lower, in rev-vdW-DF2 on the structures' mesh, and such structures weren't sought for themselves."]}, "run_times": ["rev-vdW-DF2 single points on a crystal at several volumes in VASP, 2 runs (2 to 6 atoms): 539 to 1,139 s each on 16 vCPUs (AMD EPYC).", "RPBE single points on a crystal at several volumes in VASP, 2 runs (2 to 6 atoms): 63 to 303 s each on 16 vCPUs (AMD EPYC, Intel Xeon).", "BEEF-vdW single points on a crystal at several volumes in VASP, 2 runs (2 to 6 atoms): 542 to 1,017 s each on 16 vCPUs (AMD EPYC).", "r²SCAN+rVV10 single points on a crystal at several volumes in VASP, 2 runs (2 to 6 atoms): 160 to 1,072 s each on 16 vCPUs (AMD EPYC).", "a search with the learned potential PET-MAD, 5 runs (72 atoms): 45 to 145 s each on 16 vCPUs (AMD EPYC).", "rev-vdW-DF2 relaxation of a slab in VASP, with the learned potential PET-MAD choosing the steps, 10 runs (72 atoms): 470 to 1,063 s each on 16 vCPUs (AMD EPYC, Intel Xeon).", "rev-vdW-DF2 single point on a slab in VASP, with Bader's charges by critic2, 6 runs (72 atoms): 748 to 1,424 s each on 16 vCPUs (AMD EPYC, Intel Xeon).", "RPBE, BEEF-vdW and r²SCAN+rVV10 single points on a slab in VASP, 5 runs (72 atoms): 3,423 to 7,711 s each on 16 vCPUs (AMD EPYC, Intel Xeon).", "rev-vdW-DF2 test for spin in VASP, 5 runs (72 atoms): 670 to 1,256 s each on 16 vCPUs (AMD EPYC, Intel Xeon).", "rev-vdW-DF2 relaxation of a molecule, and its single points in four functionals, in VASP, 2 runs (2 to 4 atoms): 132 to 254 s each on 16 vCPUs (AMD EPYC)."]}